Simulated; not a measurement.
{"formula": "Pd2CuZn3Al3", "space_group": "P-62m", "property": "Bader charges", "method": {"name": "r²SCAN, with Bader's analysis of the density", "program": "our DFT code", "known_error": "In our tests on over 100 crystals, our DFT code's and VASP's mean charges of an element differed by 0.01 e in the median, and by about 0.3 e at most, in perchlorates, where our DFT code's match a calculation with all the electrons."}, "notes": ["A Bader charge is not an oxidation state: in a salt it's usually smaller, and in an alloy it also counts how the atoms share the space.", "Our own script averages the atoms' charges, and gives any maximum of the density on a bond between two like atoms of a non-metal or metalloid to those atoms.", "Electrons between the atoms, as in an electride, count as an atom's unless the density has a maximum there."], "values": {"mean_charges_e": {"Pd": -1.76, "Cu": -0.85, "Zn": 0.02, "Al": 1.44}, "mean_basin_volumes_Å3": {"Pd": 22.1, "Cu": 15.5, "Zn": 13.7, "Al": 8.9}}, "structure": {"cell": {"a": 7.196, "c": 2.841}, "sites": [["Pd", "2c", "1/3", "2/3", 0], ["Cu", "1b", 0, 0, 0.5], ["Zn", "3f", 0.2831, 0, 0], ["Al", "3g", 0.6292, 0, 0.5]], "relaxed_in": "r²SCAN", "starting_structure": "a calculated one from the Alexandria database"}, "ground_state": {"method": "r²SCAN", "program": "our DFT code", "energy_above_hull_meV_per_atom": 89, "magnetic_order": "none"}, "run_times": {"this_property": ["Our DFT code, r²SCAN single point with Bader charges (9 atoms, 833 k-points): 44 s on 4 vCPUs (Intel Xeon)."]}}